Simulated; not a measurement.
{"conductor": "Cu3Al (space group Pmmn)", "space_group": "Pmmn (59)", "shape": "a free-standing wire along [100]", "atoms_in_the_bare_cut's_repeat": "Al6Cu18", "nominal_diameter_nm_at_r²SCAN's_lattice": 0.94, "series": ["The wires of Cu3Al (space group Pmmn) along [100]"], "about": "The ballistic conductance counts the channels that are open along the current, with the atoms at rest. It's the most that this perfect periodic structure could pass, with ideal contacts, and isn't a resistivity: a real line conducts far less once it's longer than a mean free path, and roughness can scatter its surface's states most.", "method": "Plane-wave PAW DFT in VASP, in r²SCAN, PBEsol and RPBE, at 450 eV, with the datasets Al and Cu, about 11 Å of vacuum and no dipole correction. The structure is r²SCAN's, and in PBEsol and RPBE it's scaled evenly to that method's own bulk volume, without being relaxed again. The self-consistent run, which gives the work function, has a Gaussian smearing of 0.06 eV, and k-points that span 60 Å or more. In its fixed potential we took the bands and their slopes at 44 k-points in r²SCAN, on a mesh that is 3 times as fine near the Fermi level. Our own script then continued each level linearly across its cell of that mesh, found the chemical potential at 300 K, and averaged the number of open channels over the electrons' energies. The bulk's values are calculated likewise, along the same direction. The nominal diameter and cross-section are those of a cylinder that holds the conductor's atoms at the bulk's mean volume for an atom. The excess energy is at 0 K, over as much of the bulk crystal as its atoms make. 1 fΩ m² is 10⁻¹⁵ Ω m², and one quantum is 77.5 µS.", "structure_found_by": "Of the round cuts of about this diameter through the crystal, we took the one that breaks the fewest bonds for its girth and keeps near the formula, by a count of bonds and not by DFT. It keeps r²SCAN's bulk lattice along its axis, in the shortest repeat. PBEsol relaxed all its atoms, both as cut and from a shaken start with no symmetry. The shaken one ended no lower, to within 8 meV, so r²SCAN then relaxed the other. Longer repeats and other packings weren't searched, so it needn't be the lowest form, and a real wire might reconstruct or break up. r²SCAN's relaxation has 0.1 eV of smearing, and k-points that span 80 Å or more. With those it also tried a start with parallel moments and one with mixed signs. No moment of 0.1 μB stayed that lowers the cell by 3 meV, so the final runs start with no spin. r²SCAN was also searched again with its final run's settings, from parallel and mixed moments, and the lowest settled state is taken if it's over 3 meV lower, in that method alone and with no further relaxation.", "tests": "Our sums gave free electrons' exact conductance within 1% in one, two and three dimensions, but they can miscount at a node or a small gap, usually upwards, unless the mesh there is very fine. Several metals' bulk conductances are within about 1% of those that a second code, our DFT code, gave by another method, and CoSi's and CuAl2's within 3%. A finer mesh moved most tested bulks' by at most about 1%. In six wires, of Cu, Ru, Mo, NiAl, CoSi and NbAs, a cutoff of 600 eV, 5 Å more vacuum or denser k-points in the self-consistent run moved r²SCAN's conductance by at most 1.3%, its excess energy by 0.2% and its work function by 0.09 eV (2%). Two other settings matter more. ", "lab_check": "The conductance hasn't been checked against measurements. The work functions missed our check, on 24 clean faces of ten elements, in films of 1.5 nm or more, against Derry, Kern and Worth's recommended values (as arXiv:1902.07811 quotes them). On average r²SCAN's were 0.28 eV (5.9%) off, PBEsol's 0.20 eV (4.2%) and RPBE's 0.41 eV (8.7%), mostly too low, where our mark was 5%. Their changes between faces were 38 to 43% off, against a mark of 35%, though about 89% had the right sign.", "results": {"r²SCAN": {"ballistic_conductance_along": {"[100]": {"in_quanta_of_2e2_over_h": 8.27, "per_area_of_the_cross_section_per_fOhm_m2": 0.929, "the_bulk's_per_fOhm_m2": 1.05, "over_the_bulk's": 0.884, "quanta_with_the_chemical_potential_shifted_by_eV": {"-0.2": 6.88, "-0.1": 8.71, "+0.1": 8.04, "+0.2": 7.7}, "conductivity_over_the_bulk's_if_all_states_had_one_lifetime": 0.808}}, "density_of_states_at_the_chemical_potential_per_eV_and_atom_of_the_conductor": 0.304, "the_bulk's_density_of_states": 0.305, "work_function_eV": 4.46, "excess_energy_eV_per_atom": 0.555, "excess_energy_per_nominal_surface_J_m2": 1.73}, "PBEsol": {"lengths_scaled_by": 0.998, "ballistic_conductance_along": {"[100]": {"in_quanta_of_2e2_over_h": 8.56, "per_area_of_the_cross_section_per_fOhm_m2": 0.966, "the_bulk's_per_fOhm_m2": 1.06, "over_the_bulk's": 0.915, "quanta_with_the_chemical_potential_shifted_by_eV": {"-0.2": 6.96, "-0.1": 8.67, "+0.1": 8.3, "+0.2": 8.53}, "conductivity_over_the_bulk's_if_all_states_had_one_lifetime": 0.829}}, "density_of_states_at_the_chemical_potential_per_eV_and_atom_of_the_conductor": 0.323, "the_bulk's_density_of_states": 0.322, "work_function_eV": 4.47, "excess_energy_eV_per_atom": 0.571, "excess_energy_per_nominal_surface_J_m2": 1.79}, "RPBE": {"lengths_scaled_by": 1.0232, "ballistic_conductance_along": {"[100]": {"in_quanta_of_2e2_over_h": 8.82, "per_area_of_the_cross_section_per_fOhm_m2": 0.947, "the_bulk's_per_fOhm_m2": 1.01, "over_the_bulk's": 0.935, "quanta_with_the_chemical_potential_shifted_by_eV": {"-0.2": 7.62, "-0.1": 8.25, "+0.1": 8.73, "+0.2": 8.8}, "conductivity_over_the_bulk's_if_all_states_had_one_lifetime": 0.829}}, "density_of_states_at_the_chemical_potential_per_eV_and_atom_of_the_conductor": 0.338, "the_bulk's_density_of_states": 0.336, "work_function_eV": 4.28, "excess_energy_eV_per_atom": 0.435, "excess_energy_per_nominal_surface_J_m2": 1.29}}, "agreement_on_the_conductance_per_area": {"[100]": {"range_across_methods_as_percent_of_their_mean": 4, "it_is": "below the bulk's in every method"}}, "inside_the_wire": {"about": "In r²SCAN. The shares of the conductance along [100] weigh each state by its projections on the atoms' spheres, which favour d orbitals.", "a_bond_joins_atoms_of_the_ideal_cut_within_A": 3.08, "percent_of_the_bulk's_bonds_lost": 25, "mean_change_in_a_bond's_length_percent": -1.2, "widest_distance_across_between_nuclei_A": 7.8, "percent_of_atoms_that_lost_a_bond": 75, "percent_of_the_conductance_on_those": 77}, "structure_in_r²SCAN": {"repeat_A": [[4.1885, 0.0, 0.0]], "currents'_directions": {"[100]": [1.0, 0.0, 0.0]}, "atoms_A": [["Cu", 2.094, 3.973, 6.935], ["Cu", 0.0, 3.314, 8.181], ["Al", 0.0, 5.448, 6.876], ["Al", 2.094, 4.002, 9.492], ["Cu", 2.094, 6.136, 8.187], ["Cu", 0.0, 5.477, 9.433], ["Cu", 0.0, 3.196, 5.492], ["Cu", 2.094, 1.705, 8.152], ["Cu", 2.094, 6.213, 5.512], ["Cu", 0.0, 3.237, 10.856], ["Cu", 2.094, 1.816, 5.697], ["Cu", 0.0, 7.745, 8.216], ["Al", 2.094, 4.009, 4.364], ["Al", 0.0, 1.133, 6.856], ["Cu", 2.094, 6.254, 10.876], ["Cu", 0.0, 5.408, 4.392], ["Cu", 0.0, 1.25, 9.417], ["Cu", 2.094, 1.886, 10.652], ["Cu", 0.0, 7.564, 5.716], ["Cu", 2.094, 8.2, 6.951], ["Cu", 2.094, 4.042, 11.976], ["Al", 0.0, 5.441, 12.004], ["Al", 2.094, 8.317, 9.512], ["Cu", 0.0, 7.635, 10.671]]}, "run_times": ["r²SCAN relaxation of a bulk crystal, in VASP, 2 runs (8 atoms): 101 to 342 s each on 16 vCPUs (AMD EPYC, Intel Xeon).", "r²SCAN bands of a bulk crystal, in VASP (8 atoms): 1,508 s on 32 vCPUs (AMD EPYC).", "PBEsol relaxation of a bulk crystal, in VASP, 2 runs (8 atoms): 50 to 283 s each on 16 vCPUs (AMD EPYC).", "PBEsol bands of a bulk crystal, in VASP (8 atoms): 558 s on 32 vCPUs (AMD EPYC).", "RPBE relaxation of a bulk crystal, in VASP, 2 runs (8 atoms): 68 to 241 s each on 16 vCPUs (AMD EPYC).", "RPBE bands of a bulk crystal, in VASP (8 atoms): 674 s on 32 vCPUs (AMD EPYC).", "PBEsol relaxation of a wire, in VASP, 2 runs (24 atoms): 259 to 422 s each on 32 vCPUs (AMD EPYC).", "r²SCAN relaxation of a wire, in VASP (24 atoms): 788 s on 32 vCPUs (AMD EPYC).", "r²SCAN single point of a wire, in VASP, 4 runs (24 atoms): 325 to 625 s each on 32 vCPUs (AMD EPYC, Intel Xeon).", "r²SCAN bands of a wire, in VASP (24 atoms): 979 s on 32 vCPUs (AMD EPYC).", "r²SCAN single point of a bulk crystal, in VASP (8 atoms): 1,071 s on 16 vCPUs (AMD EPYC).", "PBEsol bands of a wire, in VASP (24 atoms): 747 s on 32 vCPUs (AMD EPYC).", "PBEsol single point of a bulk crystal, in VASP (8 atoms): 199 s on 16 vCPUs (AMD EPYC).", "RPBE bands of a wire, in VASP (24 atoms): 644 s on 32 vCPUs (Intel Xeon).", "RPBE single point of a bulk crystal, in VASP (8 atoms): 232 s on 16 vCPUs (AMD EPYC)."]}